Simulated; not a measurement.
{"formula": "La8CoPd2", "space_group": "C2/m", "property": "magnetic ground state among collinear orders", "method": {"name": "r²SCAN", "program": "dft", "known_error": "On metals of V to Ni other than oxides and halides in our tests, it told rightly whether a magnet has a net moment or is an antiferromagnet in 82 of 96, made strong magnets' net moments 14% too large on average, and gave moments to 13 of 22 that have no magnetic order. Its competing phases and elements may have used any of our builds. Put on one zero, their energies agreed within 0.13 meV per atom in nine of ten, but about one magnetic run in fifty ended in another state."}, "notes": ["The moments are spins alone, and a site's is that within a sphere whose radius is about 0.4 of its atom's shortest bond.", "A label such as La2 counts that element's sites, in the structure's order.", "The polarisation is averaged over about 0.1 eV.", "Moments that are too large can reverse the polarisation's sign, as they do in iron.", "r²SCAN puts the magnetic metals Cr, Fe and Co too low in energy beside many of their compounds, so one that has been made can seem unstable, most of all where that element is among its competing phases.", "In our tests r²SCAN made most magnetic metals' net moments too large, a few by over half. A weak moment can be several times too large, and even a large one may not be real."], "caution": "Some of these results are doubtful; see the notes after them.", "structure": {"cell": {"a": 19.218, "b": 3.957, "c": 9.271, "beta": 94.43}, "sites": [["La", "4i", 0.0939, 0, 0.5377], ["La", "4i", 0.1566, 0, 0.9813], ["La", "4i", 0.2801, 0, 0.6633], ["La", "4i", 0.4904, 0, 0.8089], ["Co", "2a", 0, 0, 0], ["Pd", "4i", 0.3298, 0, 0.2622]], "relaxed_in": "r²SCAN", "starting_structure": "a calculated one from the Alexandria database"}, "values": {"magnetic_order": "ferromagnetic", "kind_of_order_is_decided_in_this_method": false, "net_moment_μB_per_formula_unit": 0.83, "magnetisation_T": 0.028, "site_moments_μB": {"La2": 0.12, "La3": -0.08, "Co": 0.18}, "spin_polarisation_at_fermi_level_percent": 13, "list_of_orders": [{"order": "parallel spins", "energy_meV_per_magnetic_atom": 0}, {"order": "no moments", "energy_meV_per_magnetic_atom": 43}]}, "ground_state": {"method": "r²SCAN", "program": "dft", "energy_above_hull_meV_per_atom": 42}, "notes_on_the_results": {"notes": ["A rougher run with slight opposed spins ended close enough in energy to parallel spins that those may not be the lowest, so the kind of order isn't decided.", "By their coarse meshes of k-points, the list's energies can be several meV off.", "This is the lowest state found from seven collinear starts. The list's distances and energies, per magnetic atom, are from rougher runs with fewer k-points, on the structure relaxed from parallel spins. With the two compared states relaxed and with the full k-points, the best other state lies 28 meV per magnetic atom higher. One rougher run, whose opposed spins are slight within the atomic spheres, ended 12.6 meV per magnetic atom above parallel spins, and isn't counted among the other states. So parallel spins may lead by less or not at all. The atoms that count as magnetic here are 1/4 of the La and all of the Co."]}}